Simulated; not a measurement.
{"formula": "ScTa5Ru6", "space_group": "Cmmm", "property": "Mössbauer parameters", "of": {"nucleus": "99Ru"}, "method": {"name": "r²SCAN", "program": "dft", "known_error": "In our tests its isomer shifts missed 11 measured ones by 0.06 mm/s on average, of a range of 1.9."}, "notes": ["The parameters are for atoms at rest. Velocities are for the γ ray of 89.4 keV. The coupling is eQVzz, for the excited level's tabulated quadrupole moment Q of +231 mb (Stone, IAEA, INDC(NDS)-0833, 2021). A site's number counts its element's sites in the structure's order.", "The hyperfine field rests on the calculated magnetic order, leaves out its orbital and dipolar parts, which can be as large, and isn't given as a value. In our tests on two oxides, with parallel spins, it was 0.9 and 2.9 times the measured one.", "The isomer shift is against Ru metal, from the density at the nucleus by a straight line that is fitted to the measured shifts of 11 sites. Four of those are complex ions, which we calculated in salts of our own choice. We haven't compared this nucleus's calculated couplings with measured ones.", "Spin–orbit coupling is left out, which can move the gradients at and beside Ta. In our tests it moved some heavy elements' by next to nothing, and Bi's in Bi₂Se₃ by over half.", "The gradients are those of the magnetic state, whose order, uneven filling of the orbitals or slight distortion can give a site a gradient or an asymmetry that the structure's symmetry forbids.", "The remaining notes are on the crystal's structure and ground state.", "The magnetic orders were compared without spin–orbit coupling, which is strong on Ru, and can change which is lowest."], "caution": "The crystal's structure or ground state is in some doubt; see the notes after the results.", "values": {"sites": {"Ru1": {"isomer_shift_mm_per_s": -0.06, "quadrupole_coupling_mm_per_s": 0.15, "Vzz_1e21_V_per_m2": 1.99, "asymmetry": 0.21, "Vzz_axis": "along a", "contact_hyperfine_field_T": null}, "Ru2": {"isomer_shift_mm_per_s": -0.02, "quadrupole_coupling_mm_per_s": 0.11, "Vzz_1e21_V_per_m2": 1.39, "asymmetry": 0.43, "Vzz_axis": "along its bonds to Sc and Ta", "contact_hyperfine_field_T": null}}, "mean_isomer_shift_mm_per_s": -0.03}, "structure": {"cell": {"a": 4.483, "b": 13.47, "c": 6.274}, "sites": [["Sc", "2a", 0, 0, 0], ["Ta", "2d", 0, 0, 0.5], ["Ta", "4i", 0, 0.3323, 0], ["Ta", "4j", 0, 0.3319, 0.5], ["Ru", "4l", 0, 0.5, 0.2529], ["Ru", "8n", 0, 0.1664, 0.2509]], "relaxed_in": "r²SCAN", "starting_structure": "a calculated one from the Alexandria database"}, "ground_state": {"method": "r²SCAN", "program": "dft", "energy_above_hull_meV_per_atom": 62, "magnetic_order": "ferromagnetic", "kind_of_order_is_decided_in_this_method": false}, "notes_on_the_results": {"notes": ["At Ru1 the calculation gives a contact hyperfine field of +0.2 T, counted as positive along the crystal's net spin moment.", "At Ru2, a coarser mesh of k-points changes the quadrupole coupling by 0.01 mm/s.", "At Ru2 the calculation gives a contact hyperfine field of +2.1 T, counted as positive along the crystal's net spin moment.", "By Löwdin's projections, Ru1's d orbitals hold 7.38 electrons, and dxy + dx²−y² − (dxz + dyz)/2 − dz² is −0.05, with z along the axis of Vzz; Ru2's d orbitals hold 7.36 electrons, and dxy + dx²−y² − (dxz + dyz)/2 − dz² is −0.05, with z along the axis of Vzz. These counts move charge from anions to cations, so they compare only between sites with like neighbours, and to about 0.03 electron. A positive imbalance makes Vzz more positive, but uneven p orbitals, which aren't counted, often outweigh it.", "The remaining notes are on the crystal's structure and ground state.", "The magnetic order is undecided, since the lowest states are too close to rank with confidence. DFT often gives a metal weak moments that the real one lacks, so this one's may not be real."]}, "run_times": {"this_property": ["r²SCAN single point with electric field gradients, 2 runs (12 atoms, spin-polarised): 37 s (480 k-points) and 68 s (960 k-points) on 16 vCPUs (AMD EPYC).", "r²SCAN single point (12 atoms, 480 k-points, spin-polarised): 29 s on 16 vCPUs (AMD EPYC).", "Together these used 36 vCPU-minutes."]}}